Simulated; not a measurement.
{"what": "Modifying a surface, as before an etch: added F, on bare Ru(0001)", "coverage": "18 F atoms in the cell, which is 23.8 per nm², or 3/2 for each (1×1) cell of the unreconstructed face", "series": "The coverage changes, through 1, 3, 4, 6, 9, 12 and 18 in the cell.", "method": "Plane-wave PAW DFT in our DFT code, with a smooth cutoff centred on 570 eV, a shifted 4×4 mesh, a dipole correction, and Gaussian smearing of 0.2 eV, extrapolated to zero. Slabs and gases were relaxed in r²SCAN+rVV10. RPBE and rev-vdW-DF2 are single points on the r²SCAN+rVV10 structures and lattice, and of those only rev-vdW-DF2 has dispersion. The cell keeps the untreated lattice, so a modified layer can be strained. Energies have no zero-point, thermal or spin–orbit terms, and none is a barrier. Each slab's energy had a search for lower electronic states, spin-polarised ones included. Each gas is the lowest of a few shapes, in each functional's own lowest spin, which needn't be the measured ground state.", "starting_surface": "Ru₆₀, over 75.6 Å². The slab was cut from the bulk crystal, with 5 atomic layers. The lowest 2 are held at the bulk's places.", "search": "Basin hopping with short anneals, on the learned potentials PET-MAD-XS and PET-MAD-S (1.6), which have no spin, tried 21,088 structures, with the added atoms on the surface, in its bonds and beneath it. From the lowest, 200 more were tried on another learned potential. The lowest structures with other added elements were also tried here, first on a learned potential. The surface's own atoms could move, but none was added or lost. A structure didn't count if a molecule had come off, if two like added atoms had bonded, if one lay among the held atoms, or if it stood over 6 Å above the starting top. DFT calculated 20 of them and relaxed 14, with PET-MAD-S choosing the optimiser's steps. DFT ranked them without spin, apart from the few that had a search for lower states, and then tried 18 of the others again with spin. The lowest in this cell needn't be the real surface's form, nor one that it can reach.", "known_errors": "This kind's check against measurements passed for structures, and missed for energies and levels. In r²SCAN+rVV10, 25 bond lengths of adatoms on metals, Si and Ge were off by a mean 1.3% (0.03 Å), and the commonest site was right in all 30 layers, though for I on Ni(100) the lowest structure was a rebuilt one, and not the measured overlayer. It overbound H, O, Cl and I on metals by a mean 12% of the bond to the free atom (0.41 eV in 14 cases, against a mark of 8%), and by 28% in the four with a halogen. On those 14, rev-vdW-DF2 erred by 12% and RPBE by 5%. They take the lowest calculated coverage, which can be below the measured one. In r²SCAN+rVV10, eight changes of a work function, ionisation energy or electron affinity were off by a mean 38% (0.51 eV, against a mark of 25%), and 11 of 12 measured signs were right. The largest error was 87% (2.6 eV), for O on diamond, where the search found a rebuilt layer that the real surface needn't have. Against nine measured enthalpies of reactions among main-group gases, the bare electronic energies were off by a mean 2% (0.16 eV) in r²SCAN+rVV10, 8% in RPBE, 5% in rev-vdW-DF2 and 2% in HSE06. Against four of tungsten's fluorides, which also lack spin–orbit coupling, r²SCAN+rVV10 overbound by a mean 7% (0.9 eV). Removal energies haven't been checked against measurements, and aren't etch rates. They can jump by several eV between coverages, with how well the hole heals. Of about 1,600 whose remaining atoms another calculation also reached, a fifth were over 10% lower with the rest in its lowest known form. RPBE's removal energies can be far below the others'. In one test each on Si, TiN and HfO₂, relaxing the slabs in RPBE at its own volume raised them by 1, 5 and 19% (up to 0.65 eV), which closed under a fifth of that difference. A second search, twice as hard and from another seed, ended over 0.05 eV a cell above or below the first in 3 of 78 plain overlayers, and in 33 of 76 rebuilt layers. Those 33 differed by a median 3% of the mean reaction energy (0.04 eV), and four by over 10%. On the same structures and one k-point, VASP differed from our DFT code by a mean 0.7% in both 173 reaction energies (0.01 eV) and 100 removal energies (0.03 eV). Lower structures can still have been missed. A rebuilt layer's shift of levels depends on the structure that its search ended in, which all the methods share. In 76 such layers a second search moved it by a mean 22% (0.24 eV) in r²SCAN+rVV10, and by up to 2 eV, with a change of sign. It moved 78 plain overlayers' shifts by a mean 4%, and seven of those by 0.05 to 0.5 eV. We relaxed two coverages of N on this face again in r²SCAN+rVV10, on a slab with two more free layers. That raised their mean energies from N₂ by 7 and 18% (0.10 and 0.03 eV), and moved their changes of the work function by under 10%.", "lowest_structure_in_r²SCAN+rVV10": "Back bonds broken in the cell: 17. Added atoms that lie beneath a neighbour: 6. Atoms other than H, N, O, S and halogens that lie over 1.2 Å from the starting places that they best match: 2 Ru (up to 5.5 Å; 2 lifted by over 1.5 Å, and at most 3.4).", "reaction_energies_eV (negative is downhill)": [{"reaction": "1/2 F₂(g) → F(surface)", "mean_from_the_starting_surface": {"r²SCAN+rVV10": -2.72, "RPBE": -2.14, "rev-vdW-DF2": -2.45}, "methods_on_its_sign": "they agree", "mean_from_12_to_18_in_the_cell": {"r²SCAN+rVV10": -2.31, "RPBE": -1.99, "rev-vdW-DF2": -2.03}}, {"reaction": "F(g) → F(surface)", "mean_from_the_starting_surface": {"r²SCAN+rVV10": -3.59, "RPBE": -3.12, "rev-vdW-DF2": -3.63}, "methods_on_its_sign": "they agree"}, {"reaction": "HF(g) → F(surface) + 1/2 H₂(g)", "mean_from_the_starting_surface": {"r²SCAN+rVV10": 0.09, "RPBE": 0.56, "rev-vdW-DF2": 0.26}, "methods_on_its_sign": "they agree"}], "taking_off_an_atom": {"about": "The energy to take one atom of the surface into the gas, alone or with ligands from within 5 Å. PET-MAD-S ranked up to 12 unlike atoms that have enough within that reach, mostly with only their own and the nearest others, and DFT relaxed what the easiest of those left behind. That had no further search, so each value is an upper bound on its reaction's energy in this cell. A lone atom was taken from a modified site. Bonds and moves are net changes, since a like atom can drop into the hole. Only these products were tried.", "from_this_surface": [{"leaves_as": "RuF₂(g)", "its_unpaired_electrons_in_r²SCAN+rVV10": 4, "energy_eV": {"r²SCAN+rVV10": 3.85, "RPBE": 2.8, "rev-vdW-DF2": 3.84}, "methods_on_the_sign": "they agree", "bonds_cut": {"Ru–F": 4}, "net_bonds_gained_by_the_rest": {"Ru–F": 3}, "its_ligands": "It had 2 of its 2 ligands already.", "atoms_tried": 11, "largest_move_of_the_rest_Å": 1.1}, {"leaves_as": "RuF₄(g)", "its_unpaired_electrons_in_r²SCAN+rVV10": 4, "energy_eV": {"r²SCAN+rVV10": 2.07, "RPBE": -0.22, "rev-vdW-DF2": 1.62}, "methods_on_the_sign": "they disagree, though the two with dispersion agree", "bonds_cut": {"Ru–F": 4}, "net_bonds_gained_by_the_rest": {"Ru–F": 1}, "its_ligands": "It had 4 of its 4 ligands already.", "atoms_tried": 11, "largest_move_of_the_rest_Å": 0.87}, {"leaves_as": "RuF₅(g)", "its_unpaired_electrons_in_r²SCAN+rVV10": 3, "energy_eV": {"r²SCAN+rVV10": 2.61, "RPBE": -0.06, "rev-vdW-DF2": 1.91}, "methods_on_the_sign": "they disagree, though the two with dispersion agree", "bonds_cut": {"Ru–F": 4}, "net_bonds_gained_by_the_rest": {"Ru–F": 1}, "its_ligands": "It had 5 of its 5 ligands already.", "atoms_tried": 11, "largest_move_of_the_rest_Å": 0.93}], "from_the_starting_surface": [{"leaves_as": "Ru(g)", "its_unpaired_electrons_in_r²SCAN+rVV10": 4, "energy_eV": {"r²SCAN+rVV10": 8.33, "RPBE": 7.4, "rev-vdW-DF2": 8.71}, "methods_on_the_sign": "they agree", "bonds_cut": {"Ru–Ru": 9}, "atoms_tried": 1, "largest_move_of_the_rest_Å": 0.05}]}, "the_modified_layer": {"about": "All in r²SCAN+rVV10, as means over each group. For the surface's own atoms, two numbers are the values before and after the modification. Bonds are judged by distance. A back bond joins two of the starting surface's atoms, other than H and terminal groups, and counts as broken once it's 25% longer or another atom has gone into it. ICOHP (more negative for a stronger covalent bond, and not a bond energy) and the bond order ICOBI come from our DFT code's own, still provisional projection, and compare only between bonds of the same elements. Bader's charges are left out where their basins are in doubt. Löwdin's depend on the projection, and show only trends.", "added_atoms": [{"atoms": "6 F, bonded to 2 Ru", "height_over_those_Å": 1.05, "Bader_charge_e": -0.6, "Löwdin_charge_e": -0.47, "F–Ru": {"length_Å": 2.058, "range_Å": [1.99, 2.16], "ICOHP_eV": -2.36, "ICOBI": 0.27}}, {"atoms": "6 F, bonded to 2 Ru, with at least one of those over 0.6 Å above it", "height_over_those_Å": 0.44, "Bader_charge_e": -0.61, "Löwdin_charge_e": -0.47, "F–Ru": {"length_Å": 2.042, "range_Å": [1.9, 2.31], "ICOHP_eV": -2.68, "ICOBI": 0.31}}, {"atoms": "6 F, bonded to 1 Ru", "height_over_those_Å": 1.33, "Bader_charge_e": -0.49, "Löwdin_charge_e": -0.38, "F–Ru": {"length_Å": 1.835, "range_Å": [1.81, 1.88], "ICOHP_eV": -4.99, "ICOBI": 0.71}}], "lowest_and_highest_added_atom_over_the_starting_top_Å": [-0.02, 4.52], "mean_distance_to_the_nearest_like_added_atom_Å": {"F": 2.54}, "the_surface's_atoms": [{"atoms": "5 Ru, bonded to 1 F of the added atoms", "rise_Å": -0.05, "Bader_charge_e": [-0.04, 0.39], "change_of_Löwdin_charge_e": 0.34, "back_bonds_an_atom": {"before": 9.6, "kept": 8.6, "broken": 1.0}, "kept_back_bonds": {"to": "Ru", "length_Å": [2.657, 2.636], "ICOHP_eV": [-1.54, -1.6], "ICOBI": [0.342, 0.363]}}, {"atoms": "5 Ru, bonded to 2 F of the added atoms", "rise_Å": 0.0, "Bader_charge_e": [-0.06, 0.53], "change_of_Löwdin_charge_e": 0.45, "back_bonds_an_atom": {"before": 9.0, "kept": 7.8, "broken": 1.2}, "kept_back_bonds": {"to": "Ru", "length_Å": [2.65, 2.656], "ICOHP_eV": [-1.58, -1.54], "ICOBI": [0.361, 0.367]}}, {"atoms": "1 Ru, bonded to 3 F of the added atoms", "rise_Å": 0.14, "Bader_charge_e": [-0.06, 0.61], "change_of_Löwdin_charge_e": 0.5, "back_bonds_an_atom": {"before": 9.0, "kept": 8.0, "broken": 1.0}, "kept_back_bonds": {"to": "Ru", "length_Å": [2.651, 2.713], "ICOHP_eV": [-1.58, -1.41], "ICOBI": [0.361, 0.337]}}, {"atoms": "2 lifted Ru, bonded to 6 F of the added atoms", "rise_Å": 3.32, "Bader_charge_e": [-0.06, 2.27], "change_of_Löwdin_charge_e": 1.78, "size_of_the_Hirshfeld_moment_μB": [0, 1.64], "back_bonds_an_atom": {"before": 9.0, "kept": 0.0, "broken": 9.0}}], "broken_back_bonds_in_the_cell": 17, "the_cell's_net_and_summed_absolute_moments_μB": {"after": [4.17, 5.0]}}, "levels_eV": {"work_function_before_and_after": {"r²SCAN+rVV10": [5.08, 7.74], "RPBE": [4.8, 7.32], "rev-vdW-DF2": [5.23, 7.67]}, "its_change": {"r²SCAN+rVV10": 2.67, "RPBE": 2.53, "rev-vdW-DF2": 2.44}}, "other_structures": {"others_that_r²SCAN+rVV10_relaxed_to_within_0.01_to_0.2_eV_a_cell": 3, "some_with_other_sites_or_bonds (which needn't be the next lowest)": [{"r²SCAN+rVV10_energy_above_this_one_eV_a_cell": 0.08, "added_atoms": "7 F bonded to 2 Ru; 6 F bonded to 1 Ru; 4 F bonded to 2 Ru, with at least one of those over 0.6 Å above it; 1 F bonded to 3 Ru, with at least one of those over 0.6 Å above it. Broken bonds of the surface's own: 17."}, {"r²SCAN+rVV10_energy_above_this_one_eV_a_cell": 0.31, "added_atoms": "9 F bonded to 1 Ru; 4 F bonded to 2 Ru; 4 F bonded to 2 Ru, with at least one of those over 0.6 Å above it; 1 F bonded to 3 Ru, with at least one of those over 0.6 Å above it. Broken bonds of the surface's own: 17."}]}, "structure": {"about": "Relaxed in r²SCAN+rVV10, in Cartesian Å, and without its 36 deepest atoms.", "cell": [[9.343, 0.0, 0.0], [-4.671, 8.091, 0.0], [0.0, 0.0, 28.0]], "added": ["F 0.93 5.02 14.96", "F 4.89 3.76 14.91", "F 6.89 1.88 14.86", "F -1.75 4.40 14.64", "F -1.05 6.91 14.63", "F 5.09 2.02 12.82", "F 0.86 6.58 12.70", "F 0.49 4.13 12.53", "F 7.63 2.86 12.49", "F 5.53 4.48 12.43", "F -1.68 5.86 12.33", "F 3.09 5.37 12.26", "F 2.73 2.54 12.21", "F 4.58 7.63 12.01", "F 6.76 0.49 11.98", "F 4.24 0.04 11.28", "F 0.24 2.16 11.06", "F 1.91 0.36 10.43"], "others": ["Ru 6.21 3.20 13.80", "Ru -0.32 5.49 13.74", "Ru 5.44 1.50 10.59", "Ru 0.76 6.62 10.51", "Ru 0.76 4.08 10.47", "Ru 3.27 8.07 10.47", "Ru 7.71 2.71 10.42", "Ru 3.11 2.72 10.41", "Ru 5.43 4.09 10.39", "Ru 3.09 5.36 10.38", "Ru 5.38 6.72 10.37", "Ru -1.56 5.43 10.34", "Ru 6.18 0.01 8.48", "Ru 6.21 2.69 8.40", "Ru 1.55 5.41 8.40", "Ru 1.60 0.05 8.39", "Ru -0.76 4.01 8.39", "Ru 8.57 1.34 8.39", "Ru -0.75 6.75 8.39", "Ru 3.90 1.36 8.38", "Ru 1.58 2.70 8.36", "Ru 3.88 6.74 8.36", "Ru -3.10 5.38 8.35", "Ru 3.90 4.06 8.34"]}, "run_times": ["r²SCAN+rVV10 relaxation of the starting surface in our DFT code, with other functionals' single points (60 atoms): 1,466 s on 16 vCPUs (AMD EPYC).", "r²SCAN+rVV10 relaxations of a gas in our DFT code, with other functionals' single points, 8 runs (1 to 6 atoms): 29 to 5,024 s each on 8 vCPUs (AMD EPYC, Intel Xeon).", "relaxations with the treatment undone, on the learned potential PET-MAD-S (1.6): 15 s on 32 vCPUs (Intel Xeon).", "r²SCAN+rVV10 relaxations of the surfaces that products leave behind, in our DFT code, with other functionals' single points, 3 runs (59 to 75 atoms): 719 to 9,291 s each on 32 vCPUs (AMD EPYC, AMD EPYC 9755, Intel Xeon).", "basin hopping on the learned potentials PET-MAD-XS and PET-MAD-S (1.6), 2 runs (78 atoms): 1,650 to 1,752 s each on 16 vCPUs (AMD EPYC).", "random changes to structures, with no calculation: 8 s on 4 vCPUs (AMD EPYC).", "relaxations with a learned potential, and not DFT, 2 runs (78 atoms): 5 to 33 s each on one shared H100.", "r²SCAN+rVV10 relaxations of a coverage's candidates in our DFT code, with other functionals' single points, 2 runs (78 atoms): 15,083 to 15,322 s each on 32 vCPUs (Intel Xeon)."]}